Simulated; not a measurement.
{"subject": "A step of wet etching: the Si–Br bond of Si(SiH₃)₃–Br, attacked in water by water, with 3 further water molecules", "context": "The cluster is a free molecule that stands for one site of silicon after a halogen's etch, with no lattice to hold it. The etchant is met in rinses and every aqueous bath. Clusters and etchants are crossed systematically, so this needn't be a workable etch, and one step's rate isn't a film's etch rate.", "cluster_smiles": "[SiH3][Si:1]([SiH3])([SiH3])[Br:2]", "etchant_smiles": "[OH2:3]", "numbered_atoms": "1 is the centre, 2 leaves it, and 3 or an atom like it attacks. Protons on N, O, S and halogens are free to move, so the names are of the starting forms.", "total_charge": 0, "method": {"search": "A learned potential (OrbMol-v2), with a correction for the solvent that we fitted to DFT, searched at random for the complexes, intermediates and saddles, with protons passing directly or by way of the other molecules. It kept only paths on which the named etchant breaks the named bond, though a water may bind the centre too, and which leave the cluster's other bonds whole. So an attack by another of the molecules, on another bond or on a capping group may be faster. Most of that search ran on a quicker network that we taught to copy the potential, which then refined the lowest. All structures are closed shells, so no path by way of radicals, or of the solid's own electrons and holes, was searched.", "structures_and_vibrations": "B3LYP-D4 in PySCF, in a C-PCM continuum of water with SMD's radii (but at least 2 Å for metals), then converged the lowest candidates, followed each saddle downhill to both its ends by relaxations in short steps, and gave the vibrations, by differences of its forces. Its basis is def2-SVP on H to F, and def2-TZVP on heavier atoms without the main groups' f functions, with diffuse functions on N, chalcogens and halogens. Every structure, vibration and energy here is from DFT or beyond. ", "energies": "Final energies are single points by PySCF, in the def2-TZVPD basis with density fitting, in SMD's continuum of water at 25 °C, with SMD18's radii for Br and I and at least 2 Å for each metal. Elements past Kr have def2's scalar-relativistic core potentials, and there is no other relativity, no spin–orbit coupling and no counterpoise correction. The second continuum is C-PCM, with 1.2 times the van der Waals radii (1.32 Å for H, and at least 2.4 Å for metals) and no surface tensions. The values in a vacuum are on the same structures. There most ions with two or more negative charges don't bind their last electrons, which only the basis holds in. CCSD(T) is a composite estimate of its basis limit in a vacuum, with ωB97M-V's solvation energy added: Hartree–Fock in quadruple zeta, MP2's correlation extrapolated from triple and quadruple zeta (both by PySCF), and Psi4's DLPNO-CCSD(T) less its local MP2 in triple zeta, with its normal cut-offs, but for a tight one on pairs and looser ones on triples. The bases are jun-cc-pV(n+d)Z for H, B to F and Al to Cl, cc-pwCVnZ for the d block, and aug-cc-pwCVnZ less its highest diffuse shell for the heavier p block, with core potentials from Cu on. The d block's outer cores and the heavier p block's d shells are correlated, and other cores are frozen. On 14 small reactions of ours, the local approximation was 0.014 eV (0.6% of their mean size) from canonical CCSD(T) on average, and at most 0.04 eV (3%), and bound every complex a little too weakly.", "charges_and_bond_orders": "Charges, Wiberg's bond orders (both in intrinsic atomic orbitals) and frontier levels are ωB97M-V's in SMD. Atoms are numbered by their lines in that point's own structure, and angles are in degrees.", "free_energies": "A free energy adds to each method's energy the zero-point and thermal terms of a rigid rotor and harmonic oscillator, with Grimme's free-rotor entropy for soft modes, at 1 mol/L. Each state is the lowest arrangement that was found for it, with no symmetry number or entropy of conformers, so values are for one bond. Changes of conformer and of hydrogen bonds, the moves of protons away from an intermediate's centre or within the reactants' and products' complexes, and a metal's uptake of water are all taken to be fast.", "barriers_and_rates": "The barrier is the largest rise in free energy along the path, from the separate reactants, their complex, or any intermediate that is reached before that rise's top. B3LYP-D4, with estimated thermal terms, judges which minima off the path are so reached. But where such a minimum seemed deep enough to raise the barrier, and its way in lay within about 30 kJ/mol of that top, ωB97M-V at 25 °C settles it for all methods. Every method's barrier is along the path that is lowest by ωB97M-V, which needn't be its own lowest. Rates are Eyring's, with no tunnelling or recrossing. The continuum is that of pure water at 25 °C at every temperature, which is a rough stand-in for a hot or concentrated bath, and its own entropy is counted in the energy. Bringing molecules together costs a gas's entropy here, so a barrier from the separate reactants probably grows too fast with temperature, by roughly 15 kJ/mol in 100 K, and these rates give no reliable activation energy."}, "known_errors": "These calculations missed their check against measurements, in every method. On 31 measured rates of molecules in water, ωB97M-V's barriers are 13 kJ/mol (17%) off on average, which is over a hundredfold in rate. It orders 49 of 53 clearly different pairs of molecules' rates rightly, but its differences are about as far off as the measured ones are large. Against 19 etch rates of Si, Ge and their compounds, each taken as one site's barrier, it's 27 kJ/mol (30%) off, and orders only 16 of 21 clear pairs rightly, so it doesn't predict selectivities. Its 22 activation energies are 30 kJ/mol (51%) too low on average. No molecule tested an oxidation, fluoride's attack on Si, or any bond of Si or Ge but Si–O, and nothing tested HfO₂, ZrO₂, a low-k film or any III–V compound but AlN. In our own tests, three new searches in place of the one, with an earlier and less thorough way of following them up, moved 102 barriers by 4 kJ/mol (6%) on average, 13 of them by over 10, and by at most 26. Converging and vibrating the structures again in a triple-zeta basis on every atom moved 21 smaller cases' barriers by 1.2 kJ/mol (1.4%) on average, and by at most 4. The forces leave out the grid's response. Adding it, on a finer grid, moved 34 structures' free energies by 0.3 kJ/mol on average (0.4% of a typical barrier), and by at most 3.", "separate_reactants": {"about": "The zero of every level is the cluster alone at 1 mol/L, and the etchant together with its waters at 13.8 mol/L, which is pure water's 55.3 shared among such clusters, each in the continuum.", "cluster": {"centre": "Si2", "centre's_charge": 0.14, "centre's_neighbours": [{"atoms": "Si2–Br5", "group": "Br, which leaves", "length_ang": 2.303, "bond_order": 0.86, "charge": -0.32, "hydrogen_bonds_accepted": 0}, {"atoms": "Si2–Si1", "group": "SiH₃", "length_ang": 2.346, "bond_order": 0.97, "charge": 0.42, "angle_from_the_leaving_atom": 106}, {"atoms": "Si2–Si3", "group": "SiH₃", "length_ang": 2.346, "bond_order": 0.97, "charge": 0.42, "angle_from_the_leaving_atom": 106}, {"atoms": "Si2–Si4", "group": "SiH₃", "length_ang": 2.346, "bond_order": 0.97, "charge": 0.42, "angle_from_the_leaving_atom": 106}], "highest_filled_eV": -9.547, "lowest_empty_eV": 0.407}, "etchant_with_its_waters": {"molecules": "4 H₂O", "highest_filled_eV": -11.552}}, "mechanism": "associative: the centre takes a new group, and the bond breaks afterwards", "lowest_path_found": [{"point": "the reactants' complex", "molecules": "Si₄H₉Br + 4 H₂O", "free_energy_at_25_C_kJ_per_mol": {"ωB97M-V": 18.7, "PBE0-D3(BJ)": 23.1, "r²SCAN-D4": 22.0, "LC-ωPBE-D3(BJ)": 20.8, "CCSD(T)": 26.1, "ωB97M-V in C-PCM": 21.8}, "energy_without_thermal_terms_by_ωB97M-V_kJ_per_mol": -28.5, "centre": "Si2", "centre's_charge": 0.16, "centre's_neighbours": [{"atoms": "Si2–Br5", "group": "Br, which leaves", "length_ang": 2.349, "bond_order": 0.78, "charge": -0.38, "hydrogen_bonds_accepted": 0}, {"atoms": "Si2–Si1", "group": "SiH₃", "length_ang": 2.347, "bond_order": 0.97, "charge": 0.43, "angle_from_the_leaving_atom": 105}, {"atoms": "Si2–Si3", "group": "SiH₃", "length_ang": 2.348, "bond_order": 0.97, "charge": 0.43, "angle_from_the_leaving_atom": 104}, {"atoms": "Si2–Si4", "group": "SiH₃", "length_ang": 2.345, "bond_order": 0.98, "charge": 0.42, "angle_from_the_leaving_atom": 99}]}, {"point": "held point 1", "what": "No lower saddle was found for this part, in which Si2–O9 forms. In its place this is the structure relaxed with Si2–O9 held apart, from which DFT falls to the bonded side when it's let go.", "force_left_on_that_bond_eV_per_ang": 0.1, "free_energy_at_25_C_kJ_per_mol": {"ωB97M-V": 22.1, "PBE0-D3(BJ)": 26.8, "r²SCAN-D4": 25.9, "LC-ωPBE-D3(BJ)": 24.1, "CCSD(T)": 25.7, "ωB97M-V in C-PCM": 27.6}, "energy_without_thermal_terms_by_ωB97M-V_kJ_per_mol": -17.9, "centre": "Si2", "centre's_charge": 0.14, "centre's_neighbours": [{"atoms": "Si2–Br5", "group": "Br, which leaves", "length_ang": 2.321, "bond_order": 0.83, "charge": -0.34, "hydrogen_bonds_accepted": 0}, {"atoms": "Si2–Si1", "group": "SiH₃", "length_ang": 2.346, "bond_order": 0.98, "charge": 0.42, "angle_from_the_leaving_atom": 103}, {"atoms": "Si2–Si3", "group": "SiH₃", "length_ang": 2.346, "bond_order": 0.98, "charge": 0.42, "angle_from_the_leaving_atom": 103}, {"atoms": "Si2–Si4", "group": "SiH₃", "length_ang": 2.354, "bond_order": 0.97, "charge": 0.44, "angle_from_the_leaving_atom": 106}, {"atoms": "Si2–O9", "group": "OH₂", "length_ang": 3.367, "bond_order": 0, "charge": -0.83, "hydrogen_bonds_accepted": 0, "angle_from_the_leaving_atom": 171}]}, {"point": "intermediate 1", "what": "an adduct", "molecules": "Si₄H₁₁OBr + 3 H₂O", "free_energy_at_25_C_kJ_per_mol": {"ωB97M-V": 8.9, "PBE0-D3(BJ)": 14.0, "r²SCAN-D4": 12.3, "LC-ωPBE-D3(BJ)": 13.0, "CCSD(T)": 21.8, "ωB97M-V in C-PCM": 7.1}, "energy_without_thermal_terms_by_ωB97M-V_kJ_per_mol": -44.8, "centre": "Si2", "centre's_charge": 0.33, "centre's_neighbours": [{"atoms": "Si2–Br5", "group": "Br, which leaves", "length_ang": 2.853, "bond_order": 0.28, "charge": -0.68, "hydrogen_bonds_accepted": 0}, {"atoms": "Si2–Si1", "group": "SiH₃", "length_ang": 2.342, "bond_order": 0.98, "charge": 0.4, "angle_from_the_leaving_atom": 81}, {"atoms": "Si2–Si3", "group": "SiH₃", "length_ang": 2.338, "bond_order": 0.98, "charge": 0.42, "angle_from_the_leaving_atom": 81}, {"atoms": "Si2–Si4", "group": "SiH₃", "length_ang": 2.339, "bond_order": 0.98, "charge": 0.42, "angle_from_the_leaving_atom": 81}, {"atoms": "Si2–O9", "group": "OH₂", "length_ang": 1.854, "bond_order": 0.47, "charge": -0.72, "hydrogen_bonds_accepted": 0, "angle_from_the_leaving_atom": 178}], "imaginary_modes_counted_as_real_per_cm": ["24i"]}, {"point": "saddle 1", "what": "Between the two ends of its descents, Si2–Br5 breaks and H21 moves from O7 to O8.", "unstable_mode_per_cm": "326i", "that_mode_mostly_changes": ["O7–H21", "O8–H21"], "free_energy_at_25_C_kJ_per_mol": {"ωB97M-V": 14.9, "PBE0-D3(BJ)": 17.6, "r²SCAN-D4": 13.5, "LC-ωPBE-D3(BJ)": 17.4, "CCSD(T)": 31.4, "ωB97M-V in C-PCM": 13.8}, "energy_without_thermal_terms_by_ωB97M-V_kJ_per_mol": -34.1, "centre": "Si2", "centre's_charge": 0.4, "centre's_neighbours": [{"atoms": "Si2–Br5", "group": "Br, which leaves", "length_ang": 3.057, "bond_order": 0.17, "charge": -0.74, "hydrogen_bonds_accepted": 0}, {"atoms": "Si2–Si1", "group": "SiH₃", "length_ang": 2.345, "bond_order": 0.97, "charge": 0.38, "angle_from_the_leaving_atom": 77}, {"atoms": "Si2–Si3", "group": "SiH₃", "length_ang": 2.341, "bond_order": 0.98, "charge": 0.41, "angle_from_the_leaving_atom": 77}, {"atoms": "Si2–Si4", "group": "SiH₃", "length_ang": 2.343, "bond_order": 0.98, "charge": 0.4, "angle_from_the_leaving_atom": 77}, {"atoms": "Si2–O7", "group": "OH", "length_ang": 1.763, "bond_order": 0.57, "charge": -0.81, "hydrogen_bonds_accepted": 1, "angle_from_the_leaving_atom": 178}], "other_changing_bonds": [{"atoms": "O7–H21", "length_ang": 1.271, "bond_order": 0.36}, {"atoms": "O8–H21", "length_ang": 1.151, "bond_order": 0.47}]}, {"point": "the products' complex", "molecules": "Si₄H₁₀O + Br⁻ + H₃O⁺ + 2 H₂O", "free_energy_at_25_C_kJ_per_mol": {"ωB97M-V": 3.7, "PBE0-D3(BJ)": -1.3, "r²SCAN-D4": -5.4, "LC-ωPBE-D3(BJ)": 3.5, "CCSD(T)": 14.1, "ωB97M-V in C-PCM": 7.8}, "energy_without_thermal_terms_by_ωB97M-V_kJ_per_mol": -47.9, "centre": "Si2", "centre's_charge": 0.47, "centre's_neighbours": [{"atoms": "Si2–Br5", "group": "Br, which leaves", "length_ang": 4.055, "bond_order": 0, "charge": -0.79, "hydrogen_bonds_accepted": 2}, {"atoms": "Si2–Si1", "group": "SiH₃", "length_ang": 2.354, "bond_order": 0.96, "charge": 0.38}, {"atoms": "Si2–Si3", "group": "SiH₃", "length_ang": 2.356, "bond_order": 0.96, "charge": 0.36}, {"atoms": "Si2–Si4", "group": "SiH₃", "length_ang": 2.348, "bond_order": 0.97, "charge": 0.39}, {"atoms": "Si2–O8", "group": "OH", "length_ang": 1.693, "bond_order": 0.71, "charge": -0.86, "hydrogen_bonds_accepted": 1}]}], "barrier": {"at_25_C_kJ_per_mol": {"ωB97M-V": 22.1, "PBE0-D3(BJ)": 26.8, "r²SCAN-D4": 25.9, "LC-ωPBE-D3(BJ)": 24.1, "CCSD(T)": 31.4, "ωB97M-V in C-PCM": 27.6}, "range_over_the_methods_kJ_per_mol": 9.3, "that_range_as_percent_of_ωB97M-V's_barrier": 42, "by_ωB97M-V_it_runs": "from the separate reactants to held point 1", "its_parts_by_ωB97M-V_kJ_per_mol": {"energy_in_a_vacuum": 10.6, "the_continuum": -28.5, "zero_point_energy": 1.9, "thermal_enthalpy": 4.5, "minus_T_times_entropy": 33.5}, "the_same_rise_by_the_structures'_B3LYP-D4_kJ_per_mol": 30.8}, "rates": [{"celsius": 25, "barrier_by_ωB97M-V_kJ_per_mol": 22.1, "log10_of_the_rate_per_second_in_pure_water": {"ωB97M-V": 8.9, "PBE0-D3(BJ)": 8.1, "r²SCAN-D4": 8.3, "LC-ωPBE-D3(BJ)": 8.6, "CCSD(T)": 7.3, "ωB97M-V in C-PCM": 8.0}}, {"celsius": 80, "barrier_by_ωB97M-V_kJ_per_mol": 29.1, "log10_of_the_rate_per_second_in_pure_water": {"ωB97M-V": 8.6, "PBE0-D3(BJ)": 7.9, "r²SCAN-D4": 8.0, "LC-ωPBE-D3(BJ)": 8.3, "CCSD(T)": 6.8, "ωB97M-V in C-PCM": 7.7}}, {"celsius": 160, "barrier_by_ωB97M-V_kJ_per_mol": 39.4, "log10_of_the_rate_per_second_in_pure_water": {"ωB97M-V": 8.2, "PBE0-D3(BJ)": 7.6, "r²SCAN-D4": 7.7, "LC-ωPBE-D3(BJ)": 8.0, "CCSD(T)": 6.3, "ωB97M-V in C-PCM": 7.5}}], "another_path": {"mechanism": "direct: no adduct of the new group was found to lie on the path", "points": ["the reactants' complex", {"point": "held point 2", "what": "No lower saddle was found for this part, in which Si2–O7 forms, Si2–Br5 breaks and H22 moves from O7 to O9. In its place this is the structure relaxed with Si2–O7 held apart, from which DFT falls to the bonded side when it's let go.", "force_left_on_that_bond_eV_per_ang": 0.06, "free_energy_at_25_C_kJ_per_mol": {"ωB97M-V": 26.6, "PBE0-D3(BJ)": 34.1, "r²SCAN-D4": 32.4, "LC-ωPBE-D3(BJ)": 28.1, "CCSD(T)": 30.8, "ωB97M-V in C-PCM": 29.3}, "energy_without_thermal_terms_by_ωB97M-V_kJ_per_mol": -9.2, "centre": "Si2", "centre's_charge": 0.15, "centre's_neighbours": [{"atoms": "Si2–Br5", "group": "Br, which leaves", "length_ang": 2.324, "bond_order": 0.83, "charge": -0.34, "hydrogen_bonds_accepted": 0}, {"atoms": "Si2–Si1", "group": "SiH₃", "length_ang": 2.346, "bond_order": 0.97, "charge": 0.43, "angle_from_the_leaving_atom": 102}, {"atoms": "Si2–Si3", "group": "SiH₃", "length_ang": 2.356, "bond_order": 0.97, "charge": 0.43, "angle_from_the_leaving_atom": 106}, {"atoms": "Si2–Si4", "group": "SiH₃", "length_ang": 2.346, "bond_order": 0.98, "charge": 0.42, "angle_from_the_leaving_atom": 102}, {"atoms": "Si2–O7", "group": "OH₂", "length_ang": 3.368, "bond_order": 0, "charge": -0.83, "hydrogen_bonds_accepted": 0, "angle_from_the_leaving_atom": 175}], "other_imaginary_modes_counted_as_real_per_cm": ["56i"]}, "the products' complex"], "barrier_at_25_C_kJ_per_mol": {"ωB97M-V": 26.6, "PBE0-D3(BJ)": 34.1, "r²SCAN-D4": 32.4, "LC-ωPBE-D3(BJ)": 28.1, "CCSD(T)": 30.8, "ωB97M-V in C-PCM": 29.3}}, "net_reaction": {"about": "That bond's reaction with the neutral reagent, between separate molecules in the continuum with no explicit water, each at 1 mol/L but for water, which is pure. Against eight measured equilibria, ωB97M-V's net reactions are 28 kJ/mol (109%) too favourable for the four in which HF replaces a borate's OH, and 6 (47%) off on average for the rest.", "smiles": "O + [SiH3][Si]([SiH3])([SiH3])Br >> Br + O[Si]([SiH3])([SiH3])[SiH3]", "free_energy_at_25_C_kJ_per_mol": {"ωB97M-V": 26.5, "PBE0-D3(BJ)": 33.8, "r²SCAN-D4": 24.9, "LC-ωPBE-D3(BJ)": 29.1, "CCSD(T)": 30.1, "ωB97M-V in C-PCM": 20.0}, "energy_without_thermal_terms_by_ωB97M-V_kJ_per_mol": 43.5}, "starts_in_the_search": 12410, "doubts": ["Some of these results are doubtful; see the notes after them."], "series": ["Si–Br, with H or SiH₃ on the centre, in which what changes is the number of SiH₃ groups on the centre", "Si(SiH₃)₃–Br with each etchant"], "structures_ang": {"the separate cluster": ["Si 1.921 -0.595 1.038", "Si -0.146 0.277 0.353", "Si -1.798 -1.371 0.111", "Si 0.032 1.670 -1.526", "Br -0.856 1.632 2.076", "H 1.742 -1.371 2.292", "H 2.877 0.517 1.278", "H 2.455 -1.486 -0.024", "H -1.923 -2.139 1.376", "H -3.098 -0.729 -0.208", "H -1.415 -2.291 -0.992", "H 0.496 0.867 -2.688", "H -1.294 2.265 -1.833", "H 1.008 2.754 -1.251"], "the reactants' complex": ["Si 1.905 1.393 1.941", "Si -0.406 1.020 1.762", "Si -1.582 2.508 0.376", "Si -1.039 -1.230 1.575", "Br -1.243 1.474 3.910", "O 2.118 -1.585 -1.112", "O 0.093 -2.831 -2.482", "O 0.582 0.618 -0.802", "O -1.371 -0.500 -2.410", "H 2.650 0.164 1.563", "H 2.321 2.503 1.046", "H 2.264 1.750 3.338", "H -2.500 1.752 -0.514", "H -0.643 3.299 -0.460", "H -2.389 3.444 1.201", "H -0.572 -1.866 0.322", "H -0.476 -1.974 2.733", "H -2.522 -1.312 1.638", "H 1.449 -2.129 -1.600", "H 2.253 -2.043 -0.269", "H -0.504 -2.042 -2.518", "H 0.299 -3.038 -3.406", "H 1.037 1.359 -1.230", "H 1.205 -0.155 -0.881", "H -0.740 -0.016 -1.824", "H -2.190 -0.563 -1.896"], "held point 1": ["Si -0.998 1.837 -0.672", "Si -0.585 0.029 -2.109", "Si -1.842 -1.895 -1.637", "Si 1.694 -0.376 -2.533", "Br -1.490 0.750 -4.121", "O -1.044 -0.912 2.295", "O 2.381 1.215 1.490", "O 0.410 1.193 3.419", "O 1.175 -1.136 0.514", "H -0.730 1.485 0.741", "H -0.133 2.980 -1.065", "H -2.421 2.239 -0.815", "H -3.273 -1.518 -1.494", "H -1.707 -2.842 -2.775", "H -1.386 -2.559 -0.392", "H 1.987 0.037 -3.932", "H 2.556 0.418 -1.624", "H 2.010 -1.820 -2.398", "H -1.264 -1.685 2.837", "H -1.884 -0.643 1.890", "H 1.706 1.293 2.208", "H 2.230 1.983 0.920", "H 0.724 0.930 4.297", "H -0.140 0.440 3.105", "H 0.374 -1.129 1.075", "H 1.649 -0.317 0.776"], "intermediate 1": ["Si -1.078 1.680 -0.881", "Si -0.189 -0.448 -1.291", "Si -1.688 -2.233 -1.468", "Si 1.808 -0.558 -2.503", "Br -1.225 0.108 -3.891", "O 0.254 1.509 3.223", "O 2.212 0.740 1.426", "O -1.131 -0.727 2.353", "O 0.501 -0.864 0.378", "H -0.842 2.076 0.539", "H -0.434 2.707 -1.739", "H -2.545 1.706 -1.109", "H -3.081 -1.749 -1.639", "H -1.330 -3.116 -2.606", "H -1.649 -3.062 -0.227", "H 2.096 0.732 -3.178", "H 2.950 -0.850 -1.587", "H 1.756 -1.643 -3.515", "H 0.487 1.643 4.156", "H -0.219 2.316 2.960", "H 1.604 1.141 2.093", "H 2.468 1.467 0.837", "H -1.082 -1.459 2.988", "H -0.713 0.045 2.802", "H -0.173 -0.909 1.151", "H 1.245 -0.251 0.728"], "saddle 1": ["Si 1.942 -0.269 -1.297", "Si 0.562 -1.036 0.436", "Si 1.458 -0.857 2.591", "Si -0.594 -3.018 -0.036", "Br 2.800 -3.118 0.401", "O -1.468 3.367 -1.019", "O -0.725 0.166 0.516", "O -0.355 2.477 1.126", "O -2.031 0.737 -1.770", "H 3.304 0.093 -0.828", "H 2.055 -1.243 -2.413", "H 1.339 0.974 -1.871", "H 2.881 -0.436 2.573", "H 0.703 0.190 3.344", "H 1.327 -2.121 3.359", "H -0.149 -3.643 -1.307", "H -2.047 -2.702 -0.194", "H -0.486 -4.010 1.063", "H -0.856 3.786 -1.644", "H -1.697 2.495 -1.418", "H -0.514 1.358 0.903", "H -1.263 0.279 -0.313", "H -0.875 2.726 1.909", "H -0.772 2.943 0.316", "H -1.581 0.390 -2.557", "H -2.960 0.473 -1.869"], "the products' complex": ["Si -3.291 -0.028 -1.200", "Si -0.992 -0.264 -0.756", "Si -0.687 -1.350 1.312", "Si 0.034 -1.506 -2.464", "Br -1.637 3.133 1.362", "O 3.332 -0.857 0.169", "O 1.223 2.030 2.577", "O -0.221 1.244 -0.759", "O 2.155 1.430 0.275", "H -3.831 -1.351 -1.618", "H -4.045 0.430 -0.005", "H -3.507 0.944 -2.304", "H -1.295 -0.575 2.425", "H -1.339 -2.687 1.254", "H 0.757 -1.546 1.610", "H -0.538 -2.878 -2.476", "H 1.501 -1.604 -2.234", "H -0.195 -0.878 -3.792", "H 3.188 -1.240 -0.713", "H 2.897 -1.475 0.778", "H 1.070 1.255 3.141", "H 0.322 2.356 2.331", "H 1.282 1.344 -0.236", "H -0.660 1.923 -0.172", "H 1.859 1.633 1.243", "H 2.619 0.516 0.250"], "held point 2": ["Si 1.307 0.201 -1.997", "Si -0.802 -0.797 -1.756", "Si -2.580 0.623 -2.366", "Si -1.233 -1.993 0.216", "Br -0.732 -2.482 -3.354", "O 3.426 1.565 1.286", "O -1.094 1.807 0.360", "O 0.406 -0.835 3.787", "O 0.957 0.259 1.273", "H 1.390 1.521 -1.329", "H 1.530 0.396 -3.455", "H 2.367 -0.699 -1.478", "H -3.547 0.758 -1.248", "H -2.071 1.966 -2.744", "H -3.290 0.041 -3.536", "H -0.038 -2.775 0.622", "H -2.339 -2.943 -0.081", "H -1.661 -1.107 1.324", "H 3.310 2.528 1.258", "H 3.883 1.356 0.455", "H -1.885 1.516 0.836", "H -0.358 1.266 0.743", "H 0.931 -1.632 3.963", "H -0.508 -1.157 3.736", "H 1.820 0.728 1.311", "H 0.810 -0.113 2.171"]}, "notes_on_the_results": {"doubts": ["The highest point of the climb is held point 1, and no saddle, so the barrier is only a rough one."]}, "run_times": ["search by a learned potential (OrbMol-v2) plus a model of solvation (26 atoms): 666 s on 32 vCPUs (AMD EPYC).", "convergence of saddles, with the descents to their ends, by B3LYP-D4 in C-PCM water, in PySCF, 3 runs (26 atoms): 349 to 694 s each on 8 vCPUs (AMD EPYC).", "relaxation of the lowest candidates by B3LYP-D4 in C-PCM water, in PySCF, 4 runs (14 to 26 atoms): 30 to 540 s each on 8 vCPUs (AMD EPYC, Intel Xeon).", "vibrations by B3LYP-D4 in C-PCM water, in PySCF, 8 runs (14 to 26 atoms): 125 to 1,466 s each on 16 vCPUs (AMD EPYC, Intel Xeon).", "search by a learned potential (OrbMol-v2) plus a model of solvation, 3 runs (12 to 15 atoms): 21 to 287 s each on 16 vCPUs (AMD EPYC).", "relaxation of the lowest candidates by B3LYP-D4 in C-PCM water, in PySCF, 4 runs (2 to 15 atoms): 16 to 133 s each on 4 vCPUs (AMD EPYC).", "vibrations by B3LYP-D4 in C-PCM water, in PySCF, 3 runs (2 to 12 atoms): 7 to 235 s each on 4 vCPUs (AMD EPYC, Intel Xeon).", "search by a learned potential (OrbMol-v2) plus a model of solvation, 2 runs (2 to 3 atoms): 10 to 18 s each on 4 vCPUs (AMD EPYC).", "def2-TZVPD single points in PySCF, in four functionals in SMD water, and in ωB97M-V also in C-PCM and a vacuum, 11 runs (2 to 26 atoms): 16 to 766 s each on 4 vCPUs (AMD EPYC, Intel Xeon)."]}